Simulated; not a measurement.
{"material": "NbRh on InAlP₂(001)", "family": "metallic compounds on III–V and II–VI semiconductors", "design": {"semiconductor": "InAlP2", "face": "(001)", "contact": "NbRh"}, "name": "NbRh on InAlP₂(001)", "semiconductor": "InAlP2", "semiconductor_face": "(001)", "contact": "NbRh", "contact_structure": "relaxed from COD 2310202", "contact_space_group": "P4/mmm", "spin": "none, so any magnetic order is left out", "terminating_element": null, "segregated_element": null, "method": "Periodic cells of alternating semiconductor and contact, each with two interfaces and its own orientation of the contact, which takes the strain. The learned potential PET-MAD chose each cell's endings and arrangement. Our DFT code then relaxed all but the semiconductor's middle in r²SCAN (PAW, 480 eV). A barrier joins r²SCAN's Fermi level to the bulk's HSE06 band edges through the electrostatic potential in that middle, with spin–orbit coupling in the valence edge. It and the interface energy are means of the cell's two interfaces. The interface energy is against the bulk semiconductor and the strained contact, whose strain energy is the learned potential's, at the chemical potentials given, which are in the middle of any range that is left free, and against the pure element for any added atoms. That with no reservoir has each cell at the potentials that favour it least, of those that the two crystals allow with the difference between the two mixed elements held as given. A relaxation has settled once its forces are under 0.12 eV/Å and the next step promises under 0.03 eV, or once they are under 0.35 eV/Å and two steps have gained under 0.03 eV.", "check_against_measurements": {"summary": "This method failed its comparison with measurements on such contacts. Against 47 published barriers of cleanly laid contacts on III–V crystals, nearly all pure metals and two on an antimony-covered face, it was 0.30 eV off (root mean square), and 0.19 eV too low on average. The difference between two contacts on one crystal was 0.22 eV off, which is worse than the 0.17 eV of predicting none, though the difference between two semiconductors under one metal did beat that. These compounds, the ordered alloys and interface energies are unchecked. So these values are this method's, and aren't known to be a real contact's.", "properties": {}}, "notes": ["every interface is clean and at 0 K; the search lets the outer 3 to 4 Å of each crystal mix, which for a reactive metal can take up most or all of the contact, as that may be only 11 Å thick", "the search is short and can miss the lowest arrangement, and the barriers have no image lowering or band bending", "the k-mesh is shifted to leave out the zone's centre, so states at a band's very edge aren't sampled; a negative barrier means that the Fermi level lies in the band, and its size is rough", "VASP supplied the band edges' small steps from the k-mesh to the true extrema, and the spin–orbit shift", "the two mixed elements' chemical potentials differ as the energies of formation of InP and AlP do, or as nearly as the contact allows", "InAlP₂ is an ordered crystal, which stands for the alloy with equal parts"], "caution": "Some of these results are doubtful; see the notes after them.", "electron_barrier_eV": 1.01, "hole_barrier_eV": 1.22, "hse06_band_gap_eV": 2.23, "interface_energy_J_per_m2": 0.09, "interface_energy_with_no_reservoir_J_per_m2": 0.59, "values_are": "means over the cells", "cells_without_a_result": 0, "barrier_standard_error_eV": 0.11, "barrier_standard_error_is": "from these cells' scatter", "chemical_potentials_against_the_elements_eV": {"In": -0.36, "Al": -1.1, "P": -0.36, "Nb": -0.45, "Rh": -0.45}, "cells": [{"contact_face": "(001)", "contact_strains_percent": [-0.4, -0.4], "area_angstrom2": 64.4, "formula": "Al16In16Nb24P36Rh32", "electron_barrier_eV": 0.75, "hole_barrier_eV": 1.48, "interface_energy_J_per_m2": -0.08, "rough_electron_barriers_at_the_semiconductors_upper_and_lower_faces_from_the_field_in_its_middle_eV": [0.92, 0.58], "k_mesh": [4, 4, 1], "largest_force_eV_per_angstrom": 0.057, "relaxation_settled": true, "thickest_mixed_layer_angstrom": 0.0, "contact_atoms": 56, "contact_atoms_over_3.6_angstrom_from_the_semiconductors": 32, "structure_from_the_learned_potential": {"lattice_angstrom": [[8.024, 0.0, 0.0], [0.0, 8.024, 0.0], [0.0, 3.986, 37.145]], "species": ["Nb", "Nb", "Nb", "Nb", "Nb", "Nb", "Nb", "Nb", "Rh", "Rh", "Rh", "Rh", "Rh", "Rh", "Rh", "Rh", "P", "P", "P", "P", "In", "In", "In", "In", "P", "P", "P", "P", "Al", "Al", "Al", "Al", "P", "P", "P", "P", "In", "In", "In", "In", "P", "P", "P", "P", "Al", "Al", "Al", "Al", "P", "P", "P", "P", "In", "In", "In", "In", "P", "P", "P", "P", "Al", "Al", "Al", "Al", "P", "P", "P", "P", "In", "In", "In", "In", "P", "P", "P", "P", "Al", "Al", "Al", "Al", "P", "P", "P", "P", "Rh", "Rh", "Rh", "Rh", "Rh", "Rh", "Rh", "Rh", "Nb", "Nb", "Nb", "Nb", "Nb", "Nb", "Nb", "Nb", "Rh", "Rh", "Rh", "Rh", "Rh", "Rh", "Rh", "Rh", "Nb", "Nb", "Nb", "Nb", "Nb", "Nb", "Nb", "Nb", "Rh", "Rh", "Rh", "Rh", "Rh", "Rh", "Rh", "Rh"], "cartesian_positions_angstrom": [[1.997, 4.01, -14.812], [6.006, 4.011, -14.812], [6.008, 8.024, -14.812], [1.996, 8.026, -14.811], [8.015, 6.018, -14.621], [4.001, 6.021, -14.621], [8.013, 2.006, -14.621], [4.002, 2.005, -14.62], [8.014, 4.013, -12.707], [4.003, 4.013, -12.706], [8.014, 8.024, -12.705], [4.003, 8.024, -12.704], [6.008, 6.02, -12.679], [1.996, 6.019, -12.679], [1.996, 2.007, -12.677], [6.008, 2.007, -12.677], [6.006, 4.014, -11.562], [1.994, 4.014, -11.562], [1.994, 8.025, -11.561], [6.007, 8.025, -11.561], [2.014, 2.01, -9.831], [6.025, 2.01, -9.832], [2.013, 6.021, -9.831], [6.025, 6.021, -9.832], [0.007, 6.025, -8.297], [4.019, 6.025, -8.297], [4.019, 2.014, -8.297], [0.007, 2.014, -8.297], [0.004, 8.031, -6.993], [4.015, 8.031, -6.993], [4.015, 4.02, -6.993], [0.004, 4.02, -6.993], [6.021, 0.0, -5.708], [6.021, 4.012, -5.708], [2.01, 0.0, -5.708], [2.01, 4.012, -5.708], [6.018, 6.018, -4.14], [6.018, 2.006, -4.14], [2.006, 6.018, -4.14], [2.006, 2.006, -4.14], [0.0, 6.018, -2.588], [0.0, 2.006, -2.588], [4.012, 6.018, -2.588], [4.012, 2.006, -2.588], [0.0, 0.0, -1.294], [8.024, 4.012, -1.294], [4.012, 8.024, -1.294], [4.012, 4.012, -1.294], [6.018, 0.0, 0.0], [6.018, 4.012, 0.0], [2.006, 0.0, 0.0], [2.006, 4.012, 0.0], [6.018, 6.018, 1.552], [6.018, 2.006, 1.552], [2.006, 6.018, 1.552], [2.006, 2.006, 1.552], [0.0, 6.018, 3.104], [0.0, 2.006, 3.104], [4.012, 6.018, 3.104], [4.012, 2.006, 3.104], [0.0, 0.0, 4.398], [8.024, 4.012, 4.398], [4.012, 8.024, 4.398], [4.012, 4.012, 4.398], [6.018, -0.007, 5.7], [6.018, 4.005, 5.7], [2.006, -0.007, 5.7], [2.006, 4.005, 5.7], [2.002, 6.012, 7.245], [6.014, 6.012, 7.245], [2.002, 2.0, 7.245], [6.014, 2.0, 7.245], [4.008, 1.99, 8.8], [-0.004, 6.002, 8.8], [4.008, 6.002, 8.801], [8.02, 1.99, 8.8], [4.014, 3.995, 10.088], [0.002, 8.007, 10.09], [0.002, 3.995, 10.088], [4.014, 8.007, 10.09], [6.015, 3.988, 11.524], [2.004, 3.988, 11.524], [2.004, 8.001, 11.525], [6.015, 8.001, 11.525], [8.021, 3.987, 12.678], [4.009, 3.987, 12.679], [8.021, 7.999, 12.68], [4.009, 7.998, 12.68], [2.001, 1.982, 12.695], [6.013, 5.994, 12.694], [2.001, 5.994, 12.695], [6.012, 1.982, 12.695], [8.016, 5.991, 14.613], [-0.005, 1.981, 14.613], [4.007, 5.989, 14.614], [4.004, 1.983, 14.614], [1.998, 3.987, 14.815], [6.013, 3.985, 14.815], [6.011, 7.999, 14.816], [2.001, 7.996, 14.816], [4.009, 3.988, 16.642], [2.003, 1.982, 16.634], [4.009, 8.0, 16.64], [2.003, 5.994, 16.635], [8.021, 3.988, 16.642], [6.015, 1.982, 16.634], [8.021, 8.0, 16.64], [6.015, 5.994, 16.635], [1.998, 3.987, 18.571], [8.016, 1.981, 18.573], [1.998, 7.999, 18.571], [8.015, 5.994, 18.572], [6.01, 3.987, 18.572], [4.004, 1.981, 18.572], [6.01, 8.0, 18.571], [4.004, 5.994, 18.572], [4.008, 3.988, 20.51], [2.001, 1.983, 20.506], [4.008, 8.0, 20.511], [2.001, 5.995, 20.505], [8.019, 3.988, 20.51], [6.013, 1.983, 20.506], [8.019, 8.0, 20.512], [6.013, 5.995, 20.505]]}, "structure_relaxed_in_r2scan": {"lattice_angstrom": [[8.024, 0.0, 0.0], [0.0, 8.024, 0.0], [0.003, 3.987, 37.105]], "species": ["Nb", "Nb", "Nb", "Nb", "Nb", "Nb", "Nb", "Nb", "Rh", "Rh", "Rh", "Rh", "Rh", "Rh", "Rh", "Rh", "P", "P", "P", "P", "In", "In", "In", "In", "P", "P", "P", "P", "Al", "Al", "Al", "Al", "P", "P", "P", "P", "In", "In", "In", "In", "P", "P", "P", "P", "Al", "Al", "Al", "Al", "P", "P", "P", "P", "In", "In", "In", "In", "P", "P", "P", "P", "Al", "Al", "Al", "Al", "P", "P", "P", "P", "In", "In", "In", "In", "P", "P", "P", "P", "Al", "Al", "Al", "Al", "P", "P", "P", "P", "Rh", "Rh", "Rh", "Rh", "Rh", "Rh", "Rh", "Rh", "Nb", "Nb", "Nb", "Nb", "Nb", "Nb", "Nb", "Nb", "Rh", "Rh", "Rh", "Rh", "Rh", "Rh", "Rh", "Rh", "Nb", "Nb", "Nb", "Nb", "Nb", "Nb", "Nb", "Nb", "Rh", "Rh", "Rh", "Rh", "Rh", "Rh", "Rh", "Rh"], "cartesian_positions_angstrom": [[1.997, 4.012, -14.748], [6.009, 4.012, -14.748], [6.009, 8.027, -14.746], [1.997, 8.028, -14.746], [8.015, 6.022, -14.629], [4.003, 6.022, -14.628], [8.015, 2.006, -14.628], [4.003, 2.006, -14.628], [8.015, 4.014, -12.693], [4.003, 4.014, -12.693], [8.015, 8.025, -12.691], [4.003, 8.026, -12.691], [6.009, 6.02, -12.646], [1.997, 6.02, -12.646], [1.997, 2.008, -12.645], [6.009, 2.008, -12.645], [6.008, 4.014, -11.592], [1.996, 4.014, -11.592], [1.996, 8.025, -11.591], [6.008, 8.025, -11.591], [2.014, 2.009, -9.856], [6.025, 2.009, -9.856], [2.014, 6.02, -9.856], [6.025, 6.019, -9.856], [0.007, 6.021, -8.311], [4.018, 6.021, -8.311], [4.018, 2.009, -8.311], [0.007, 2.009, -8.311], [0.003, 8.027, -7.003], [4.015, 8.027, -7.003], [4.015, 4.015, -7.003], [0.003, 4.015, -7.003], [6.02, 0.0, -5.701], [6.02, 4.012, -5.701], [2.009, 0.0, -5.701], [2.009, 4.012, -5.701], [6.018, 6.018, -4.14], [6.018, 2.006, -4.14], [2.006, 6.018, -4.14], [2.006, 2.006, -4.14], [0.0, 6.018, -2.588], [0.0, 2.006, -2.588], [4.012, 6.018, -2.588], [4.012, 2.006, -2.588], [0.0, 0.0, -1.294], [8.024, 4.012, -1.294], [4.012, 8.024, -1.294], [4.012, 4.012, -1.294], [6.018, 0.0, 0.0], [6.018, 4.012, 0.0], [2.006, 0.0, 0.0], [2.006, 4.012, 0.0], [6.018, 6.018, 1.552], [6.018, 2.006, 1.552], [2.006, 6.018, 1.552], [2.006, 2.006, 1.552], [0.0, 6.018, 3.104], [0.0, 2.006, 3.104], [4.012, 6.018, 3.104], [4.012, 2.006, 3.104], [0.0, 0.0, 4.398], [8.024, 4.012, 4.398], [4.012, 8.024, 4.398], [4.012, 4.012, 4.398], [6.018, -0.005, 5.7], [6.018, 4.007, 5.7], [2.006, -0.005, 5.7], [2.006, 4.007, 5.7], [2.004, 6.012, 7.26], [6.016, 6.012, 7.26], [2.004, 2.0, 7.26], [6.016, 2.0, 7.26], [4.01, 1.995, 8.822], [-0.002, 6.007, 8.822], [4.01, 6.007, 8.822], [8.021, 1.995, 8.822], [4.009, 4.0, 10.118], [-0.002, 8.012, 10.119], [-0.002, 4.0, 10.118], [4.009, 8.012, 10.119], [6.014, 3.991, 11.555], [2.002, 3.991, 11.555], [2.002, 8.003, 11.556], [6.014, 8.003, 11.556], [8.02, 3.991, 12.677], [4.008, 3.991, 12.677], [8.02, 8.003, 12.678], [4.008, 8.003, 12.678], [2.002, 1.985, 12.7], [6.013, 5.997, 12.7], [2.002, 5.997, 12.7], [6.013, 1.986, 12.7], [8.02, 5.995, 14.632], [-0.004, 1.986, 14.631], [4.008, 5.995, 14.632], [4.008, 1.986, 14.632], [2.001, 3.99, 14.753], [6.014, 3.991, 14.753], [6.014, 8.002, 14.754], [2.001, 8.001, 14.754], [4.007, 3.99, 16.615], [2.002, 1.984, 16.605], [4.007, 8.001, 16.611], [2.002, 5.995, 16.607], [8.019, 3.99, 16.615], [6.013, 1.984, 16.605], [8.019, 8.001, 16.612], [6.013, 5.995, 16.606], [2.001, 3.986, 18.556], [8.018, 1.98, 18.557], [2.001, 8.003, 18.557], [8.018, 5.997, 18.557], [6.012, 3.987, 18.556], [4.007, 1.98, 18.557], [6.012, 8.002, 18.556], [4.007, 5.998, 18.557], [4.006, 3.989, 20.506], [2.001, 1.983, 20.499], [4.006, 8.0, 20.509], [2.001, 5.994, 20.496], [8.018, 3.989, 20.506], [6.013, 1.983, 20.499], [8.018, 8.0, 20.509], [6.013, 5.994, 20.496]]}}, {"contact_face": "(001)", "contact_strains_percent": [-0.4, -0.4], "area_angstrom2": 80.5, "formula": "Al20In20Nb30P46Rh38", "electron_barrier_eV": 1.11, "hole_barrier_eV": 1.13, "interface_energy_J_per_m2": 0.03, "rough_electron_barriers_at_the_semiconductors_upper_and_lower_faces_from_the_field_in_its_middle_eV": [1.02, 1.2], "k_mesh": [4, 4, 1], "largest_force_eV_per_angstrom": 0.118, "relaxation_settled": true, "thickest_mixed_layer_angstrom": 1.4, "contact_atoms": 68, "contact_atoms_over_3.6_angstrom_from_the_semiconductors": 30, "structure_from_the_learned_potential": {"lattice_angstrom": [[4.012, 8.024, 0.0], [-8.024, 4.012, 0.0], [-1.612, -1.998, 36.544]], "species": ["Nb", "Nb", "Nb", "Nb", "Nb", "Nb", "Nb", "Nb", "Nb", "Nb", "P", "P", "P", "Rh", "Rh", "Rh", "Rh", "P", "Rh", "Rh", "Rh", "P", "Rh", "Rh", "In", "In", "In", "In", "In", "P", "P", "P", "P", "P", "Al", "Al", "Al", "Al", "Al", "P", "P", "P", "P", "P", "In", "In", "In", "In", "In", "P", "P", "P", "P", "P", "Al", "Al", "Al", "Al", "Al", "P", "P", "P", "P", "P", "In", "In", "In", "In", "In", "P", "P", "P", "P", "P", "Al", "Al", "Al", "Al", "Al", "P", "P", "P", "P", "P", "In", "In", "In", "In", "In", "P", "P", "P", "P", "P", "Al", "Al", "Al", "Al", "Al", "P", "Rh", "Rh", "Rh", "P", "Rh", "Rh", "Rh", "Rh", "Rh", "Rh", "P", "P", "P", "P", "Nb", "Nb", "Nb", "Nb", "Nb", "Nb", "Nb", "Nb", "Nb", "Nb", "Rh", "Rh", "Rh", "Rh", "Rh", "Rh", "Rh", "Rh", "Rh", "Rh", "Nb", "Nb", "Nb", "Nb", "Nb", "Nb", "Nb", "Nb", "Nb", "Nb", "Rh", "Rh", "Rh", "Rh", "Rh", "Rh", "Rh", "Rh", "Rh", "Rh"], "cartesian_positions_angstrom": [[-5.411, 3.55, -14.521], [0.496, 2.757, -14.503], [1.231, 8.627, -14.461], [-4.622, 9.396, -14.431], [-0.085, 0.058, -14.364], [-2.481, 3.425, -14.297], [-1.688, 8.746, -14.296], [-4.714, 6.488, -14.198], [0.602, 5.715, -14.206], [-2.042, 6.134, -13.57], [-0.336, 3.947, -12.52], [-4.295, 4.424, -12.502], [-3.511, 8.159, -12.476], [2.252, 6.969, -12.385], [-6.472, 5.225, -12.372], [-1.264, 1.735, -12.384], [-2.928, 10.423, -12.378], [-0.082, 7.741, -12.434], [-4.1, 2.031, -12.31], [1.998, 4.062, -12.213], [-2.321, 4.135, -11.506], [-0.107, 0.071, -11.308], [-0.058, 5.833, -11.248], [-4.015, 6.334, -11.25], [-1.836, 10.001, -10.008], [2.341, 5.659, -9.992], [-6.374, 6.508, -9.967], [-2.083, 2.164, -9.806], [-2.038, 5.868, -9.522], [0.182, 6.024, -8.358], [-4.227, 6.068, -8.353], [-3.86, 9.984, -8.306], [-0.024, 9.996, -8.222], [-0.07, 2.043, -8.214], [-4.058, 4.036, -7.022], [-3.99, 12.012, -7.031], [-3.996, 8.029, -6.985], [0.027, 7.99, -6.982], [-0.002, 4.049, -6.97], [-6.027, 4.011, -5.693], [2.016, 4.02, -5.685], [2.038, 8.017, -5.703], [-2.037, 4.035, -5.715], [-1.988, 8.0, -5.694], [-2.006, 10.03, -4.14], [-6.018, 6.018, -4.14], [2.006, 6.018, -4.14], [-2.006, 2.006, -4.14], [-2.006, 6.018, -4.14], [0.0, 10.03, -2.588], [-4.012, 6.018, -2.588], [-4.012, 10.03, -2.588], [0.0, 2.006, -2.588], [0.0, 6.018, -2.588], [-4.012, 4.012, -1.294], [-4.012, 8.024, -1.294], [0.0, 0.0, -1.294], [0.0, 4.012, -1.294], [0.0, 8.024, -1.294], [-6.018, 4.012, 0.0], [2.006, 4.012, 0.0], [2.006, 8.024, 0.0], [-2.006, 4.012, 0.0], [-2.006, 8.024, 0.0], [-2.006, 10.03, 1.552], [-6.018, 6.018, 1.552], [2.006, 6.018, 1.552], [-2.006, 2.006, 1.552], [-2.006, 6.018, 1.552], [0.0, 10.03, 3.104], [-4.012, 6.018, 3.104], [-4.012, 10.03, 3.104], [0.0, 2.006, 3.104], [0.0, 6.018, 3.104], [-4.012, 4.012, 4.398], [-4.012, 8.024, 4.398], [0.0, 0.0, 4.398], [0.0, 4.012, 4.398], [0.0, 8.024, 4.398], [-6.012, 4.078, 5.713], [1.996, 4.043, 5.703], [2.008, 7.984, 5.716], [-2.011, 3.981, 5.694], [-2.0, 7.971, 5.644], [-2.041, 9.999, 7.121], [-1.977, 5.991, 7.24], [-1.997, 1.974, 7.262], [-6.104, 6.108, 7.318], [1.963, 6.001, 7.343], [-0.052, 9.797, 8.731], [-3.977, 6.243, 8.774], [-3.94, 10.077, 8.744], [-0.057, 5.867, 8.88], [-0.073, 2.011, 8.909], [-4.538, 4.02, 9.44], [-7.63, 4.013, 10.086], [-0.254, 7.742, 10.321], [-3.426, 8.414, 10.343], [-0.251, 3.906, 10.382], [-2.581, 3.955, 10.923], [-3.508, 6.078, 11.224], [-3.956, 2.087, 11.24], [-5.698, 4.327, 11.51], [2.326, 6.104, 11.482], [-1.742, 8.096, 12.279], [1.142, 7.774, 12.49], [0.282, 2.071, 12.521], [0.612, 4.918, 12.524], [-4.039, 11.304, 12.556], [-4.565, 8.446, 12.555], [-2.039, 1.968, 12.657], [-1.577, 5.711, 12.65], [-1.815, 10.43, 12.671], [-5.344, 6.235, 12.679], [-3.554, 4.066, 13.357], [-0.06, 9.524, 14.346], [-3.313, 6.677, 14.369], [-1.054, 3.727, 14.416], [-6.219, 4.443, 14.462], [2.316, 6.102, 14.527], [-0.366, 6.721, 14.62], [-3.018, 9.516, 14.655], [-6.252, 7.416, 14.673], [-1.103, 0.738, 14.666], [-4.88, 5.651, 16.392], [-5.236, 2.874, 16.381], [-1.686, 8.102, 16.431], [-2.137, 5.297, 16.348], [0.326, 2.079, 16.42], [-4.039, 11.29, 16.5], [-4.508, 8.458, 16.516], [-2.49, 2.537, 16.336], [1.138, 7.76, 16.478], [0.668, 4.926, 16.472], [-6.422, 4.481, 18.367], [-2.775, 9.706, 18.352], [-3.296, 6.806, 18.361], [-3.672, 4.074, 18.361], [-1.281, 0.999, 18.351], [2.305, 6.111, 18.351], [-6.121, 7.21, 18.348], [-0.031, 9.376, 18.363], [-0.567, 6.496, 18.346], [-0.95, 3.714, 18.357], [-4.887, 5.637, 20.354], [-5.236, 2.911, 20.366], [-1.678, 8.1, 20.265], [-2.13, 5.274, 20.36], [0.333, 2.095, 20.294], [-4.043, 11.299, 20.195], [-4.519, 8.454, 20.191], [-2.488, 2.554, 20.396], [1.14, 7.748, 20.229], [0.679, 4.903, 20.236]]}, "structure_relaxed_in_r2scan": {"lattice_angstrom": [[4.012, 8.024, 0.0], [-8.024, 4.012, 0.0], [-1.625, -1.98, 36.564]], "species": ["Nb", "Nb", "Nb", "Nb", "Nb", "Nb", "Nb", "Nb", "Nb", "Nb", "P", "P", "P", "Rh", "Rh", "Rh", "Rh", "P", "Rh", "Rh", "Rh", "P", "Rh", "Rh", "In", "In", "In", "In", "In", "P", "P", "P", "P", "P", "Al", "Al", "Al", "Al", "Al", "P", "P", "P", "P", "P", "In", "In", "In", "In", "In", "P", "P", "P", "P", "P", "Al", "Al", "Al", "Al", "Al", "P", "P", "P", "P", "P", "In", "In", "In", "In", "In", "P", "P", "P", "P", "P", "Al", "Al", "Al", "Al", "Al", "P", "P", "P", "P", "P", "In", "In", "In", "In", "In", "P", "P", "P", "P", "P", "Al", "Al", "Al", "Al", "Al", "P", "Rh", "Rh", "Rh", "P", "Rh", "Rh", "Rh", "Rh", "Rh", "Rh", "P", "P", "P", "P", "Nb", "Nb", "Nb", "Nb", "Nb", "Nb", "Nb", "Nb", "Nb", "Nb", "Rh", "Rh", "Rh", "Rh", "Rh", "Rh", "Rh", "Rh", "Rh", "Rh", "Nb", "Nb", "Nb", "Nb", "Nb", "Nb", "Nb", "Nb", "Nb", "Nb", "Rh", "Rh", "Rh", "Rh", "Rh", "Rh", "Rh", "Rh", "Rh", "Rh"], "cartesian_positions_angstrom": [[-5.428, 3.571, -14.546], [0.468, 2.725, -14.513], [1.244, 8.573, -14.501], [-4.613, 9.404, -14.457], [-0.09, 0.05, -14.383], [-2.507, 3.364, -14.355], [-1.675, 8.813, -14.375], [-4.747, 6.494, -14.24], [0.627, 5.635, -14.25], [-2.031, 6.158, -13.746], [-0.325, 3.907, -12.478], [-4.307, 4.403, -12.517], [-3.479, 8.169, -12.515], [2.238, 6.935, -12.404], [-6.476, 5.227, -12.38], [-1.271, 1.712, -12.412], [-2.926, 10.423, -12.428], [-0.104, 7.71, -12.504], [-4.092, 2.011, -12.375], [1.999, 4.058, -12.222], [-2.332, 4.116, -11.545], [-0.114, 0.048, -11.377], [-0.105, 5.832, -11.308], [-3.99, 6.326, -11.375], [-1.852, 9.988, -10.04], [2.268, 5.678, -9.973], [-6.265, 6.433, -9.942], [-2.047, 2.156, -9.816], [-2.074, 5.847, -9.549], [0.142, 6.035, -8.332], [-4.2, 6.066, -8.254], [-3.872, 9.979, -8.319], [-0.023, 10.004, -8.251], [-0.044, 2.048, -8.227], [-4.056, 4.021, -6.992], [-3.996, 12.011, -7.029], [-3.992, 8.043, -6.951], [0.023, 8.001, -6.983], [-0.006, 4.055, -6.969], [-6.037, 4.008, -5.684], [2.006, 4.024, -5.677], [2.033, 8.02, -5.701], [-2.033, 4.026, -5.702], [-1.98, 8.013, -5.68], [-2.006, 10.03, -4.14], [-6.018, 6.018, -4.14], [2.006, 6.018, -4.14], [-2.006, 2.006, -4.14], [-2.006, 6.018, -4.14], [0.0, 10.03, -2.588], [-4.012, 6.018, -2.588], [-4.012, 10.03, -2.588], [0.0, 2.006, -2.588], [0.0, 6.018, -2.588], [-4.012, 4.012, -1.294], [-4.012, 8.024, -1.294], [0.0, 0.0, -1.294], [0.0, 4.012, -1.294], [0.0, 8.024, -1.294], [-6.018, 4.012, 0.0], [2.006, 4.012, 0.0], [2.006, 8.024, 0.0], [-2.006, 4.012, 0.0], [-2.006, 8.024, 0.0], [-2.006, 10.03, 1.552], [-6.018, 6.018, 1.552], [2.006, 6.018, 1.552], [-2.006, 2.006, 1.552], [-2.006, 6.018, 1.552], [0.0, 10.03, 3.104], [-4.012, 6.018, 3.104], [-4.012, 10.03, 3.104], [0.0, 2.006, 3.104], [0.0, 6.018, 3.104], [-4.012, 4.012, 4.398], [-4.012, 8.024, 4.398], [0.0, 0.0, 4.398], [0.0, 4.012, 4.398], [0.0, 8.024, 4.398], [-6.004, 4.079, 5.719], [2.0, 4.052, 5.705], [2.008, 7.989, 5.721], [-2.006, 3.983, 5.691], [-1.997, 7.981, 5.655], [-2.026, 10.008, 7.136], [-1.948, 5.986, 7.232], [-1.975, 1.982, 7.26], [-6.076, 6.115, 7.308], [1.983, 6.008, 7.343], [-0.02, 9.836, 8.746], [-3.946, 6.238, 8.774], [-3.919, 10.09, 8.771], [-0.044, 5.88, 8.897], [-0.04, 2.016, 8.902], [-4.504, 4.048, 9.513], [-7.628, 4.03, 10.115], [-0.255, 7.798, 10.289], [-3.435, 8.324, 10.287], [-0.191, 3.911, 10.382], [-2.526, 3.929, 11.041], [-3.53, 6.015, 11.267], [-3.959, 2.126, 11.232], [-5.709, 4.325, 11.553], [2.299, 6.106, 11.496], [-1.771, 8.102, 12.257], [1.135, 7.771, 12.455], [0.267, 2.097, 12.538], [0.612, 4.942, 12.536], [-4.071, 11.297, 12.537], [-4.59, 8.457, 12.498], [-2.07, 1.991, 12.638], [-1.611, 5.679, 12.637], [-1.837, 10.407, 12.637], [-5.366, 6.249, 12.679], [-3.563, 4.031, 13.53], [-0.135, 9.424, 14.352], [-3.306, 6.752, 14.371], [-0.96, 3.698, 14.465], [-6.308, 4.45, 14.485], [2.294, 6.109, 14.496], [-0.384, 6.666, 14.601], [-3.063, 9.531, 14.627], [-6.204, 7.433, 14.677], [-1.157, 0.736, 14.648], [-4.882, 5.658, 16.366], [-5.253, 2.89, 16.333], [-1.709, 8.094, 16.396], [-2.157, 5.272, 16.298], [0.315, 2.077, 16.399], [-4.079, 11.301, 16.463], [-4.517, 8.486, 16.522], [-2.525, 2.52, 16.271], [1.105, 7.743, 16.451], [0.675, 4.916, 16.479], [-6.458, 4.494, 18.35], [-2.759, 9.752, 18.334], [-3.275, 6.819, 18.371], [-3.69, 4.076, 18.341], [-1.343, 1.014, 18.321], [2.288, 6.121, 18.348], [-6.098, 7.16, 18.339], [-0.072, 9.368, 18.367], [-0.613, 6.471, 18.332], [-0.962, 3.682, 18.339], [-4.896, 5.641, 20.372], [-5.266, 2.916, 20.362], [-1.695, 8.105, 20.262], [-2.132, 5.268, 20.361], [0.312, 2.084, 20.294], [-4.079, 11.314, 20.204], [-4.527, 8.473, 20.19], [-2.513, 2.538, 20.387], [1.111, 7.728, 20.23], [0.676, 4.885, 20.223]]}}, {"contact_face": "(110)", "contact_strains_percent": [4.2, -0.4], "area_angstrom2": 64.4, "formula": "Al16In16Nb27P39Rh28", "electron_barrier_eV": 0.93, "hole_barrier_eV": 1.3, "interface_energy_J_per_m2": 0.03, "rough_electron_barriers_at_the_semiconductors_upper_and_lower_faces_from_the_field_in_its_middle_eV": [1.05, 0.82], "k_mesh": [4, 4, 1], "largest_force_eV_per_angstrom": 0.117, "relaxation_settled": true, "thickest_mixed_layer_angstrom": 2.2, "contact_atoms": 55, "contact_atoms_over_3.6_angstrom_from_the_semiconductors": 26, "structure_from_the_learned_potential": {"lattice_angstrom": [[8.024, 0.0, 0.0], [0.0, 8.024, 0.0], [-2.004, -2.102, 37.985]], "species": ["Nb", "Nb", "Rh", "Rh", "Nb", "Nb", "Rh", "Rh", "P", "Rh", "Nb", "Nb", "Nb", "Nb", "Rh", "Rh", "P", "P", "Rh", "P", "P", "In", "In", "In", "In", "P", "P", "P", "P", "Al", "Al", "Al", "Al", "P", "P", "P", "P", "In", "In", "In", "In", "P", "P", "P", "P", "Al", "Al", "Al", "Al", "P", "P", "P", "P", "In", "In", "In", "In", "P", "P", "P", "P", "Al", "Al", "Al", "Al", "P", "P", "P", "P", "In", "In", "In", "In", "P", "P", "P", "P", "Al", "Al", "Al", "Al", "P", "P", "P", "P", "P", "Rh", "Rh", "Rh", "Rh", "Nb", "Nb", "Nb", "P", "Rh", "Rh", "Rh", "Rh", "Nb", "Nb", "Nb", "Nb", "Rh", "Rh", "Rh", "Rh", "Nb", "Nb", "Nb", "Nb", "Rh", "Rh", "Rh", "Rh", "Nb", "Nb", "Nb", "Nb", "Rh", "Rh", "Rh", "Rh", "Nb", "Nb", "Nb", "Nb"], "cartesian_positions_angstrom": [[2.193, 4.01, -15.206], [5.812, 4.022, -15.216], [8.014, 6.036, -15.056], [8.009, 1.997, -15.046], [2.016, 0.011, -15.001], [5.986, 8.019, -14.99], [4.0, 6.043, -14.919], [4.007, 1.99, -14.91], [8.012, 4.016, -13.896], [8.015, 0.0, -13.088], [1.89, 2.212, -13.035], [6.118, 2.22, -13.035], [1.885, 5.819, -13.04], [6.121, 5.813, -13.036], [3.997, -0.002, -12.984], [4.002, 4.021, -12.936], [6.014, 0.006, -11.809], [1.985, 8.027, -11.796], [8.012, 4.014, -11.663], [2.321, 4.018, -11.256], [5.675, 4.019, -11.252], [6.015, 6.198, -9.86], [6.014, 1.845, -9.858], [2.029, 6.193, -9.854], [2.024, 1.846, -9.852], [0.005, 1.988, -8.311], [0.007, 6.047, -8.315], [4.023, 6.084, -8.281], [4.02, 1.955, -8.28], [4.017, 4.02, -7.04], [0.004, 4.019, -7.025], [8.027, 8.028, -6.973], [4.016, 8.03, -6.935], [6.031, 0.0, -5.684], [6.02, 4.012, -5.73], [2.001, 0.0, -5.685], [2.012, 4.012, -5.732], [6.018, 6.018, -4.14], [6.018, 2.006, -4.14], [2.006, 6.018, -4.14], [2.006, 2.006, -4.14], [0.0, 6.018, -2.588], [0.0, 2.006, -2.588], [4.012, 6.018, -2.588], [4.012, 2.006, -2.588], [0.0, 0.0, -1.294], [8.024, 4.012, -1.294], [4.012, 8.024, -1.294], [4.012, 4.012, -1.294], [6.018, 0.0, 0.0], [6.018, 4.012, 0.0], [2.006, 0.0, 0.0], [2.006, 4.012, 0.0], [6.018, 6.018, 1.552], [6.018, 2.006, 1.552], [2.006, 6.018, 1.552], [2.006, 2.006, 1.552], [0.0, 6.018, 3.104], [0.0, 2.006, 3.104], [4.012, 6.018, 3.104], [4.012, 2.006, 3.104], [0.0, 0.0, 4.398], [8.024, 4.012, 4.398], [4.012, 8.024, 4.398], [4.012, 4.012, 4.398], [6.015, 0.002, 5.701], [6.008, 3.999, 5.695], [2.009, 0.001, 5.7], [2.015, 3.997, 5.695], [2.043, 6.009, 7.23], [5.972, 6.011, 7.231], [6.008, 2.004, 7.255], [2.01, 2.002, 7.256], [8.02, 5.948, 8.708], [8.021, 1.972, 8.811], [4.01, 1.992, 8.831], [4.008, 6.07, 8.846], [8.02, 7.924, 10.002], [8.022, 3.996, 10.059], [4.01, 4.028, 10.068], [4.007, 0.049, 10.252], [1.875, 7.919, 11.424], [6.139, 7.914, 11.426], [6.036, 4.094, 11.464], [1.98, 4.098, 11.466], [4.01, 1.453, 12.416], [6.394, 1.993, 12.874], [1.626, 1.995, 12.876], [2.258, 6.029, 12.956], [5.77, 6.024, 12.96], [4.008, 3.783, 13.022], [8.021, 7.712, 13.074], [8.02, 4.31, 13.102], [4.006, 7.697, 13.795], [6.041, 3.929, 14.929], [1.981, 3.934, 14.93], [6.034, 7.985, 14.939], [1.983, 7.986, 14.937], [4.005, 1.962, 14.986], [8.025, 1.94, 15.068], [8.017, 5.958, 15.134], [4.013, 5.724, 15.223], [2.045, 5.929, 16.988], [1.975, 1.925, 16.973], [5.973, 5.93, 17.0], [6.042, 1.924, 16.966], [8.019, 3.96, 17.027], [8.02, 7.908, 17.012], [4.01, 3.823, 17.119], [4.008, 8.02, 16.973], [1.976, 3.924, 18.976], [2.015, 7.933, 18.956], [6.038, 3.925, 18.991], [5.999, 7.931, 18.971], [7.987, 1.907, 19.003], [8.024, 5.938, 18.953], [4.036, 1.896, 19.02], [4.003, 5.93, 18.949], [1.99, 1.91, 20.889], [2.008, 5.929, 21.002], [6.025, 1.909, 20.973], [6.006, 5.93, 20.977], [8.027, 7.865, 20.931], [8.027, 3.986, 20.934], [3.995, 7.866, 20.937], [3.995, 3.972, 20.914]]}, "structure_relaxed_in_r2scan": {"lattice_angstrom": [[8.024, 0.0, 0.0], [0.0, 8.024, 0.0], [-2.004, -2.087, 37.95]], "species": ["Nb", "Nb", "Rh", "Rh", "Nb", "Nb", "Rh", "Rh", "P", "Rh", "Nb", "Nb", "Nb", "Nb", "Rh", "Rh", "P", "P", "Rh", "P", "P", "In", "In", "In", "In", "P", "P", "P", "P", "Al", "Al", "Al", "Al", "P", "P", "P", "P", "In", "In", "In", "In", "P", "P", "P", "P", "Al", "Al", "Al", "Al", "P", "P", "P", "P", "In", "In", "In", "In", "P", "P", "P", "P", "Al", "Al", "Al", "Al", "P", "P", "P", "P", "In", "In", "In", "In", "P", "P", "P", "P", "Al", "Al", "Al", "Al", "P", "P", "P", "P", "P", "Rh", "Rh", "Rh", "Rh", "Nb", "Nb", "Nb", "P", "Rh", "Rh", "Rh", "Rh", "Nb", "Nb", "Nb", "Nb", "Rh", "Rh", "Rh", "Rh", "Nb", "Nb", "Nb", "Nb", "Rh", "Rh", "Rh", "Rh", "Nb", "Nb", "Nb", "Nb", "Rh", "Rh", "Rh", "Rh", "Nb", "Nb", "Nb", "Nb"], "cartesian_positions_angstrom": [[2.174, 4.002, -15.181], [5.834, 4.02, -15.22], [8.021, 6.009, -15.064], [8.012, 2.01, -15.062], [2.013, -0.002, -14.978], [5.993, 8.009, -14.957], [4.009, 6.017, -14.925], [4.017, 1.997, -14.932], [8.016, 4.01, -13.834], [8.023, 0.001, -13.105], [1.894, 2.182, -13.022], [6.126, 2.187, -13.016], [1.901, 5.84, -13.027], [6.124, 5.829, -13.022], [3.996, 0.002, -13.04], [4.019, 3.999, -12.953], [5.994, -0.006, -11.761], [2.011, 8.021, -11.749], [8.027, 4.009, -11.632], [2.368, 4.015, -11.239], [5.663, 4.011, -11.23], [6.014, 6.2, -9.858], [6.016, 1.821, -9.861], [2.007, 6.197, -9.86], [2.011, 1.827, -9.863], [0.002, 1.985, -8.314], [-0.0, 6.038, -8.311], [4.01, 6.069, -8.298], [4.012, 1.953, -8.3], [4.012, 4.011, -7.05], [-0.001, 4.011, -7.02], [8.024, 8.024, -6.982], [4.011, 8.024, -6.96], [6.024, -0.0, -5.678], [6.012, 4.012, -5.716], [2.0, -0.0, -5.677], [2.011, 4.012, -5.717], [6.018, 6.018, -4.14], [6.018, 2.006, -4.14], [2.006, 6.018, -4.14], [2.006, 2.006, -4.14], [0.0, 6.018, -2.588], [0.0, 2.006, -2.588], [4.012, 6.018, -2.588], [4.012, 2.006, -2.588], [0.0, 0.0, -1.294], [8.024, 4.012, -1.294], [4.012, 8.024, -1.294], [4.012, 4.012, -1.294], [6.018, 0.0, 0.0], [6.018, 4.012, 0.0], [2.006, 0.0, 0.0], [2.006, 4.012, 0.0], [6.018, 6.018, 1.552], [6.018, 2.006, 1.552], [2.006, 6.018, 1.552], [2.006, 2.006, 1.552], [0.0, 6.018, 3.104], [0.0, 2.006, 3.104], [4.012, 6.018, 3.104], [4.012, 2.006, 3.104], [0.0, 0.0, 4.398], [8.024, 4.012, 4.398], [4.012, 8.024, 4.398], [4.012, 4.012, 4.398], [6.016, 0.0, 5.704], [6.011, 4.01, 5.701], [2.008, 0.0, 5.704], [2.013, 4.01, 5.701], [2.046, 6.015, 7.255], [5.979, 6.015, 7.254], [6.005, 2.007, 7.261], [2.019, 2.007, 7.261], [8.024, 5.985, 8.739], [8.024, 2.015, 8.804], [4.012, 1.988, 8.838], [4.012, 6.064, 8.867], [8.022, 7.985, 10.004], [8.026, 4.025, 10.078], [4.014, 4.018, 10.075], [4.009, 0.038, 10.258], [1.87, 7.918, 11.432], [6.149, 7.92, 11.431], [6.041, 4.118, 11.483], [1.988, 4.128, 11.481], [4.01, 1.461, 12.389], [6.284, 1.969, 12.885], [1.737, 1.972, 12.88], [2.19, 6.025, 12.97], [5.837, 6.02, 12.965], [4.009, 3.839, 13.029], [8.021, 7.839, 13.112], [8.026, 4.125, 13.133], [4.011, 7.649, 13.683], [6.016, 3.91, 14.939], [2.008, 3.915, 14.943], [6.008, 7.989, 14.955], [2.007, 7.988, 14.954], [3.997, 1.95, 14.949], [8.032, 1.923, 15.057], [8.009, 5.96, 15.028], [4.024, 5.735, 15.172], [2.016, 5.934, 16.951], [2.001, 1.917, 16.963], [6.009, 5.934, 16.974], [6.022, 1.918, 16.94], [8.019, 3.964, 16.922], [8.027, 7.902, 16.948], [4.013, 3.857, 17.069], [4.005, 7.996, 16.972], [1.979, 3.928, 18.952], [2.003, 7.931, 18.937], [6.042, 3.942, 18.953], [6.022, 7.919, 18.936], [7.985, 1.923, 18.949], [8.051, 5.931, 18.947], [4.054, 1.896, 18.968], [3.985, 5.936, 18.939], [1.997, 1.915, 20.855], [2.0, 5.932, 20.996], [6.014, 1.917, 20.921], [6.013, 5.935, 20.96], [8.021, 7.887, 20.933], [8.019, 3.975, 20.944], [4.007, 7.859, 20.918], [4.011, 3.987, 20.9]]}}, {"contact_face": "(100)", "contact_strains_percent": [-0.4, -1.8], "area_angstrom2": 64.4, "formula": "Al16In16Nb25P36Rh29", "electron_barrier_eV": 1.24, "hole_barrier_eV": 0.99, "interface_energy_J_per_m2": 0.39, "rough_electron_barriers_at_the_semiconductors_upper_and_lower_faces_from_the_field_in_its_middle_eV": [1.11, 1.37], "k_mesh": [6, 2, 1], "largest_force_eV_per_angstrom": 0.11, "relaxation_settled": true, "thickest_mixed_layer_angstrom": 1.8, "contact_atoms": 54, "contact_atoms_over_3.6_angstrom_from_the_semiconductors": 27, "structure_from_the_learned_potential": {"lattice_angstrom": [[4.012, 4.012, 0.0], [-8.024, 8.024, 0.0], [-1.78, -1.686, 36.72]], "species": ["Rh", "Rh", "Rh", "Rh", "Rh", "Rh", "Nb", "Nb", "Nb", "Nb", "Nb", "Nb", "P", "Rh", "Nb", "Rh", "Rh", "Rh", "P", "Rh", "P", "P", "In", "In", "In", "In", "P", "P", "P", "P", "Al", "Al", "Al", "Al", "P", "P", "P", "P", "In", "In", "In", "In", "P", "P", "P", "P", "Al", "Al", "Al", "Al", "P", "P", "P", "P", "In", "In", "In", "In", "P", "P", "P", "P", "Al", "Al", "Al", "Al", "P", "P", "P", "P", "In", "In", "In", "In", "P", "P", "P", "P", "Al", "Al", "Al", "Al", "Rh", "P", "P", "P", "Rh", "Rh", "Rh", "Rh", "Rh", "P", "Nb", "Nb", "Nb", "Nb", "Nb", "Nb", "Rh", "Rh", "Rh", "Rh", "Rh", "Rh", "Nb", "Nb", "Nb", "Nb", "Nb", "Nb", "Rh", "Rh", "Rh", "Rh", "Rh", "Rh", "Nb", "Nb", "Nb", "Nb", "Nb", "Nb"], "cartesian_positions_angstrom": [[-0.548, 6.644, -15.644], [-2.57, 4.629, -15.619], [-5.124, 7.244, -15.537], [2.089, 3.977, -15.481], [0.104, 1.9, -15.494], [-3.094, 9.158, -15.36], [-7.613, 7.561, -14.152], [-0.392, 4.185, -14.181], [-4.699, 4.79, -14.004], [1.597, 6.257, -13.994], [-5.717, 9.744, -13.861], [-2.496, 6.614, -13.73], [-4.858, 7.299, -13.242], [-0.067, 1.837, -12.62], [-3.294, 9.12, -12.422], [1.647, 4.168, -12.274], [-0.373, 6.106, -12.112], [-2.76, 4.452, -12.008], [-4.444, 11.192, -11.768], [-6.314, 7.938, -11.688], [-1.104, 8.24, -11.584], [-0.592, 3.809, -11.648], [1.927, 5.931, -10.19], [-6.007, 9.714, -9.813], [-2.038, 5.933, -9.864], [-5.952, 6.301, -9.694], [-0.101, 2.024, -8.395], [0.039, 6.024, -8.355], [-4.016, 10.017, -8.223], [-3.955, 6.046, -8.196], [-0.005, 4.005, -7.058], [-0.044, 0.05, -7.023], [0.033, 7.986, -6.994], [-3.99, 8.055, -6.911], [-1.964, 8.023, -5.679], [-6.048, 8.027, -5.698], [1.98, 4.01, -5.706], [-1.981, 4.01, -5.7], [-2.006, 6.018, -4.14], [-2.006, 10.03, -4.14], [2.006, 2.006, -4.14], [2.006, 6.018, -4.14], [0.0, 6.018, -2.588], [-4.012, 6.018, -2.588], [-4.012, 10.03, -2.588], [0.0, 2.006, -2.588], [0.0, 8.024, -1.294], [-4.012, 8.024, -1.294], [0.0, 0.0, -1.294], [0.0, 4.012, -1.294], [-2.006, 8.024, 0.0], [-6.018, 8.024, 0.0], [2.006, 4.012, 0.0], [-2.006, 4.012, 0.0], [-2.006, 6.018, 1.552], [-2.006, 10.03, 1.552], [2.006, 2.006, 1.552], [2.006, 6.018, 1.552], [0.0, 6.018, 3.104], [-4.012, 6.018, 3.104], [-4.012, 10.03, 3.104], [0.0, 2.006, 3.104], [0.0, 8.024, 4.398], [-4.012, 8.024, 4.398], [0.0, 0.0, 4.398], [0.0, 4.012, 4.398], [-2.015, 7.986, 5.743], [-6.005, 7.973, 5.68], [2.004, 4.009, 5.659], [-2.009, 4.091, 5.7], [-5.93, 10.011, 7.169], [1.95, 6.054, 7.149], [-2.099, 10.006, 7.272], [-1.994, 6.016, 7.403], [0.016, 1.922, 8.536], [-4.127, 5.973, 8.822], [0.155, 6.033, 8.95], [-4.075, 10.126, 8.924], [0.235, 3.748, 9.934], [-4.287, 8.034, 10.051], [0.099, 8.103, 10.329], [3.627, 4.239, 10.169], [1.545, 5.318, 11.23], [-2.399, 7.393, 11.408], [-6.353, 8.603, 11.434], [-1.504, 3.446, 11.488], [-2.545, 5.296, 12.41], [-0.405, 7.229, 12.564], [-4.584, 7.396, 12.484], [0.743, 2.661, 12.383], [-2.558, 9.422, 12.581], [2.429, 4.152, 12.948], [-0.068, 4.818, 13.727], [-5.034, 9.775, 13.656], [-7.217, 7.952, 13.685], [-1.86, 2.62, 13.816], [-4.525, 5.337, 14.211], [-2.523, 7.361, 14.218], [0.496, 2.245, 15.251], [-5.007, 7.721, 15.405], [2.424, 4.24, 15.346], [-0.15, 6.913, 15.442], [-2.96, 9.751, 15.437], [-2.17, 4.879, 15.391], [-1.851, 2.54, 16.835], [-7.318, 8.017, 16.843], [-4.597, 5.292, 16.938], [0.136, 4.563, 16.803], [-5.286, 9.998, 16.818], [-2.607, 7.309, 16.917], [-2.218, 4.903, 18.248], [0.452, 2.237, 18.307], [-5.014, 7.668, 18.324], [-0.223, 6.906, 18.273], [2.452, 4.232, 18.329], [-2.974, 9.709, 18.293], [-1.937, 2.582, 19.691], [-7.268, 7.952, 19.921], [-4.634, 5.279, 19.704], [0.074, 4.596, 19.736], [-5.246, 9.916, 19.783], [-2.656, 7.302, 19.634]]}, "structure_relaxed_in_r2scan": {"lattice_angstrom": [[4.012, 4.012, 0.0], [-8.024, 8.024, 0.0], [-1.727, -1.747, 36.741]], "species": ["Rh", "Rh", "Rh", "Rh", "Rh", "Rh", "Nb", "Nb", "Nb", "Nb", "Nb", "Nb", "P", "Rh", "Nb", "Rh", "Rh", "Rh", "P", "Rh", "P", "P", "In", "In", "In", "In", "P", "P", "P", "P", "Al", "Al", "Al", "Al", "P", "P", "P", "P", "In", "In", "In", "In", "P", "P", "P", "P", "Al", "Al", "Al", "Al", "P", "P", "P", "P", "In", "In", "In", "In", "P", "P", "P", "P", "Al", "Al", "Al", "Al", "P", "P", "P", "P", "In", "In", "In", "In", "P", "P", "P", "P", "Al", "Al", "Al", "Al", "Rh", "P", "P", "P", "Rh", "Rh", "Rh", "Rh", "Rh", "P", "Nb", "Nb", "Nb", "Nb", "Nb", "Nb", "Rh", "Rh", "Rh", "Rh", "Rh", "Rh", "Nb", "Nb", "Nb", "Nb", "Nb", "Nb", "Rh", "Rh", "Rh", "Rh", "Rh", "Rh", "Nb", "Nb", "Nb", "Nb", "Nb", "Nb"], "cartesian_positions_angstrom": [[-0.631, 6.736, -15.666], [-2.647, 4.743, -15.662], [-5.125, 7.276, -15.511], [2.056, 3.969, -15.439], [0.088, 1.886, -15.468], [-3.09, 9.162, -15.38], [-7.635, 7.5, -14.058], [-0.473, 4.22, -14.246], [-4.677, 4.779, -13.907], [1.519, 6.278, -14.102], [-5.76, 9.683, -13.816], [-2.552, 6.7, -13.729], [-4.916, 7.258, -13.189], [-0.152, 1.871, -12.683], [-3.479, 9.099, -12.224], [1.597, 4.216, -12.341], [-0.477, 6.155, -12.174], [-2.814, 4.377, -11.953], [-4.528, 11.257, -11.698], [-6.369, 7.924, -11.65], [-1.218, 8.236, -11.518], [-0.611, 3.853, -11.72], [1.95, 5.906, -10.208], [-5.963, 9.69, -9.791], [-1.987, 5.874, -9.851], [-5.918, 6.276, -9.678], [-0.081, 2.007, -8.41], [0.084, 6.01, -8.354], [-3.982, 10.008, -8.201], [-3.912, 6.05, -8.2], [0.018, 3.992, -7.058], [-0.021, 0.044, -7.01], [0.058, 7.986, -7.003], [-3.964, 8.045, -6.898], [-1.936, 8.022, -5.674], [-6.027, 8.026, -5.69], [1.996, 4.008, -5.704], [-1.962, 4.009, -5.701], [-2.006, 6.018, -4.14], [-2.006, 10.03, -4.14], [2.006, 2.006, -4.14], [2.006, 6.018, -4.14], [0.0, 6.018, -2.588], [-4.012, 6.018, -2.588], [-4.012, 10.03, -2.588], [0.0, 2.006, -2.588], [0.0, 8.024, -1.294], [-4.012, 8.024, -1.294], [0.0, 0.0, -1.294], [0.0, 4.012, -1.294], [-2.006, 8.024, 0.0], [-6.018, 8.024, 0.0], [2.006, 4.012, 0.0], [-2.006, 4.012, 0.0], [-2.006, 6.018, 1.552], [-2.006, 10.03, 1.552], [2.006, 2.006, 1.552], [2.006, 6.018, 1.552], [0.0, 6.018, 3.104], [-4.012, 6.018, 3.104], [-4.012, 10.03, 3.104], [0.0, 2.006, 3.104], [0.0, 8.024, 4.398], [-4.012, 8.024, 4.398], [0.0, 0.0, 4.398], [0.0, 4.012, 4.398], [-2.012, 7.988, 5.74], [-6.012, 7.984, 5.677], [1.999, 4.013, 5.669], [-2.006, 4.089, 5.703], [-5.953, 10.005, 7.18], [1.916, 6.06, 7.156], [-2.104, 10.012, 7.262], [-1.981, 6.024, 7.395], [-0.022, 1.934, 8.548], [-4.121, 6.018, 8.798], [0.159, 6.095, 9.008], [-4.088, 10.12, 8.916], [0.204, 3.765, 9.942], [-4.298, 8.04, 10.056], [0.138, 8.203, 10.33], [3.637, 4.208, 10.163], [1.567, 5.296, 11.223], [-2.425, 7.405, 11.435], [-6.362, 8.595, 11.4], [-1.52, 3.417, 11.516], [-2.559, 5.286, 12.352], [-0.377, 7.209, 12.527], [-4.594, 7.396, 12.486], [0.77, 2.716, 12.352], [-2.498, 9.451, 12.566], [2.422, 4.171, 12.982], [-0.054, 4.819, 13.768], [-5.048, 9.768, 13.606], [-7.226, 7.956, 13.647], [-1.895, 2.662, 13.852], [-4.469, 5.305, 14.214], [-2.479, 7.338, 14.194], [0.467, 2.269, 15.239], [-5.0, 7.712, 15.369], [2.424, 4.246, 15.34], [-0.15, 6.918, 15.46], [-2.946, 9.727, 15.363], [-2.16, 4.904, 15.447], [-1.826, 2.522, 16.904], [-7.303, 8.021, 16.721], [-4.63, 5.321, 16.929], [0.161, 4.548, 16.91], [-5.273, 9.994, 16.714], [-2.609, 7.322, 16.913], [-2.241, 4.92, 18.253], [0.587, 2.129, 18.349], [-5.077, 7.756, 18.304], [-0.24, 6.925, 18.254], [2.604, 4.111, 18.36], [-3.06, 9.788, 18.286], [-1.894, 2.552, 19.69], [-7.209, 7.907, 20.031], [-4.645, 5.278, 19.623], [0.115, 4.582, 19.728], [-5.192, 9.867, 19.948], [-2.668, 7.3, 19.614]]}}], "notes_on_the_results": {"notes": ["in cells 1, 2, 3 and 4 the two interfaces together are rich in the semiconductor's anions, as the search could choose among a face's endings and add atoms; a real contact with fewer to draw on could have another barrier", "in 2 of its 4 cells the two crystals have mixed, so the interface isn't abrupt: the barrier there is that of the mixed layer found, and not of the contact's own crystal and face, and the interface energy includes the heat of that reaction, as far as this thin cell and short search let it go", "the search could add or remove atoms at the chemical potentials given, as if from a reservoir, and the interface energy includes what that gained; had the two crystals been their only source, with pure elements left over or the alloy's proportions shifted, the same cells would give 0.59 J/m², or less if those elements reacted in turn", "along (001) this ordered alloy is a stack of pure planes, and the search tried only three of each face's four endings, so which parent compound's layer meets the contact, and a surplus of up to a plane, may come from that limit or from only a slight preference"]}, "run_times": ["structure search with the learned potential PET-MAD, 5 runs (122 to 154 atoms): 645 to 1,051 s each on 16 vCPUs (AMD EPYC).", "r²SCAN relaxation in our DFT code, 4 runs (122 to 154 atoms): 94 to 228 s each on 16 vCPUs (AMD EPYC).", "r²SCAN single point in our DFT code (124 atoms): 875 s on 16 vCPUs (Intel Xeon).", "r²SCAN single point in our DFT code, 3 runs (122 to 154 atoms): 88 to 178 s each on 16 vCPUs (AMD EPYC)."]}